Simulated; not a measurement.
{"formula": "CsBiNb2O7", "space_group": "Pmc2_1", "property": "Raman spectrum", "method": {"name": "harmonic modes at Γ, from force constants, Born charges and Raman tensors by perturbation theory in r²SCAN, with Placzek's formula for a powder's areas at 532 nm and 300 K, off resonance", "program": "The DFT code, with our own scripts for the modes, their symmetries and their areas", "known_error": "In our tests on 40 insulators, half of 110 measured Raman lines were met within 1.4%, and nine in ten within 7%; the line of largest area was the one that is measured strongest in 8 of 10 crystals (whose spectra we took from memory), and no efficiency was set against a measured one."}, "notes": ["Strongest means of largest area. Widths aren't calculated, and a narrow line may stand taller.", "Only a few kinds of bond are examined in naming a mode's motion, so it may also stretch others.", "Polar modes are given at their transverse frequencies, with only the Raman area that is scattered within about 15 cm⁻¹ of those. Their longitudinal and oblique waves scatter at other frequencies, and are left out of the lines, the total and the shares.", "The vibrations are calculated without spin–orbit coupling, which can shift them with such heavy atoms.", "Stability away from Γ wasn't calculated."], "caution": "Some of these results are doubtful; see the notes after them.", "values": {"lines_allowed_by_symmetry": 63, "strongest_line_cm-1": 237, "strongest_line_percent_of_area": 9, "strongest_line_efficiency_1e-9_per_cm_per_sr": 230, "total_efficiency_1e-9_per_cm_per_sr": 2600, "lines": [{"frequency_cm-1": 41, "symmetry": "A2", "area_percent_of_strongest": null, "kinetic_energy_and_motion": "Cs 99%"}, {"frequency_cm-1": 49, "symmetry": "A1", "area_percent_of_strongest": null, "kinetic_energy_and_motion": "Cs 77%"}, {"frequency_cm-1": 55, "symmetry": "B2", "area_percent_of_strongest": "<1", "kinetic_energy_and_motion": "Cs 77%, Bi 16%"}, {"frequency_cm-1": 59, "symmetry": "A2", "area_percent_of_strongest": 50, "kinetic_energy_and_motion": "Bi 81%"}, {"frequency_cm-1": 61, "symmetry": "B1", "area_percent_of_strongest": 4, "kinetic_energy_and_motion": "Cs 77%"}, {"frequency_cm-1": 80, "symmetry": "A1", "area_percent_of_strongest": 46, "kinetic_energy_and_motion": "Bi 45%, Cs 29%, O 20%"}, {"frequency_cm-1": 81, "symmetry": "B2", "area_percent_of_strongest": 4, "kinetic_energy_and_motion": "Cs 89%"}, {"frequency_cm-1": 86, "symmetry": "A1", "area_percent_of_strongest": 17, "kinetic_energy_and_motion": "Cs 68%, Bi 24%"}, {"frequency_cm-1": 91, "symmetry": "B2", "area_percent_of_strongest": 11, "kinetic_energy_and_motion": "Bi 48%, O 22%, Nb 21%"}, {"frequency_cm-1": 92, "symmetry": "B1", "area_percent_of_strongest": 5, "kinetic_energy_and_motion": "Nb 74%, O 25%"}, {"frequency_cm-1": 95, "symmetry": "A2", "area_percent_of_strongest": "<1", "kinetic_energy_and_motion": "Nb 61%, O 22%, Bi 16%"}, {"frequency_cm-1": 104, "symmetry": "A1", "area_percent_of_strongest": 7, "kinetic_energy_and_motion": "Bi 42%, Nb 40%, O 17%"}, {"frequency_cm-1": 120, "symmetry": "B2", "area_percent_of_strongest": 3, "kinetic_energy_and_motion": "Bi 76%, Nb 18%"}, {"frequency_cm-1": 129, "symmetry": "A1", "area_percent_of_strongest": 28, "kinetic_energy_and_motion": "Nb 40%, O 38%, Bi 21%"}, {"frequency_cm-1": 131, "symmetry": "B1", "area_percent_of_strongest": 2, "kinetic_energy_and_motion": "O 41%, Bi 31%, Nb 27%"}, {"frequency_cm-1": 141, "symmetry": "B2", "area_percent_of_strongest": 16, "kinetic_energy_and_motion": "O 84%"}, {"frequency_cm-1": 147, "symmetry": "A2", "area_percent_of_strongest": 9, "kinetic_energy_and_motion": "O 67%, Nb 33%"}, {"frequency_cm-1": 155, "symmetry": "A1", "area_percent_of_strongest": 15, "kinetic_energy_and_motion": "O 70%, Nb 25%"}, {"frequency_cm-1": 157, "symmetry": "B1", "area_percent_of_strongest": 5, "kinetic_energy_and_motion": "O 86%"}, {"frequency_cm-1": 158, "symmetry": "A2", "area_percent_of_strongest": "<1", "kinetic_energy_and_motion": "Nb 56%, O 44%"}, {"frequency_cm-1": 171, "symmetry": "B2", "area_percent_of_strongest": 31, "kinetic_energy_and_motion": "O 55%, Nb 44%"}, {"frequency_cm-1": 181, "symmetry": "B1", "area_percent_of_strongest": 8, "kinetic_energy_and_motion": "O 73%, Bi 20%"}, {"frequency_cm-1": 191, "symmetry": "A1", "area_percent_of_strongest": 47, "kinetic_energy_and_motion": "O 90%"}, {"frequency_cm-1": 198, "symmetry": "A2", "area_percent_of_strongest": "<1", "kinetic_energy_and_motion": "O 91%"}, {"frequency_cm-1": 209, "symmetry": "B2", "area_percent_of_strongest": 20, "kinetic_energy_and_motion": "Nb 45%, O 43%"}, {"frequency_cm-1": 214, "symmetry": "B1", "area_percent_of_strongest": 9, "kinetic_energy_and_motion": "O 92%"}, {"frequency_cm-1": 221, "symmetry": "A1", "area_percent_of_strongest": 11, "kinetic_energy_and_motion": "O 90%"}, {"frequency_cm-1": 232, "symmetry": "B1", "area_percent_of_strongest": 87, "kinetic_energy_and_motion": "O 74%, Nb 25%"}, {"frequency_cm-1": 233, "symmetry": "B2", "area_percent_of_strongest": 24, "kinetic_energy_and_motion": "O 79%, Nb 20%"}, {"frequency_cm-1": 237, "symmetry": "A2", "area_percent_of_strongest": 100, "kinetic_energy_and_motion": "O 76%, Nb 24%"}, {"frequency_cm-1": 238, "symmetry": "A1", "area_percent_of_strongest": 87, "kinetic_energy_and_motion": "O 69%, Nb 25%"}, {"frequency_cm-1": 276, "symmetry": "B2", "area_percent_of_strongest": 31, "kinetic_energy_and_motion": "O 93%"}, {"frequency_cm-1": 289, "symmetry": "A2", "area_percent_of_strongest": 2, "kinetic_energy_and_motion": "O 98%"}, {"frequency_cm-1": 294, "symmetry": "A1", "area_percent_of_strongest": 22, "kinetic_energy_and_motion": "O 71%, Nb 24%"}, {"frequency_cm-1": 313, "symmetry": "B2", "area_percent_of_strongest": 24, "kinetic_energy_and_motion": "O 90%"}, {"frequency_cm-1": 324, "symmetry": "B1", "area_percent_of_strongest": 3, "kinetic_energy_and_motion": "O 58%, Nb 42%"}, {"frequency_cm-1": 333, "symmetry": "A2", "area_percent_of_strongest": "<1", "kinetic_energy_and_motion": "O 97%"}, {"frequency_cm-1": 337, "symmetry": "B1", "area_percent_of_strongest": 2, "kinetic_energy_and_motion": "O 70%, Nb 29%"}, {"frequency_cm-1": 338, "symmetry": "A1", "area_percent_of_strongest": 5, "kinetic_energy_and_motion": "O 53%, Nb 47%"}, {"frequency_cm-1": 347, "symmetry": "A2", "area_percent_of_strongest": "<1", "kinetic_energy_and_motion": "Nb 56%, O 43%"}, {"frequency_cm-1": 351, "symmetry": "B2", "area_percent_of_strongest": 3, "kinetic_energy_and_motion": "Nb 70%, O 29%"}, {"frequency_cm-1": 361, "symmetry": "A2", "area_percent_of_strongest": "<1", "kinetic_energy_and_motion": "O 75%, Nb 24%"}, {"frequency_cm-1": 383, "symmetry": "A1", "area_percent_of_strongest": 88, "kinetic_energy_and_motion": "O 98%"}, {"frequency_cm-1": 387, "symmetry": "B2", "area_percent_of_strongest": 14, "kinetic_energy_and_motion": "O 95%"}, {"frequency_cm-1": 416, "symmetry": "A2", "area_percent_of_strongest": "<1", "kinetic_energy_and_motion": "O 100%"}, {"frequency_cm-1": 418, "symmetry": "B1", "area_percent_of_strongest": 6, "kinetic_energy_and_motion": "O 82%"}, {"frequency_cm-1": 418, "symmetry": "A1", "area_percent_of_strongest": 9, "kinetic_energy_and_motion": "O 95%"}, {"frequency_cm-1": 436, "symmetry": "B2", "area_percent_of_strongest": 8, "kinetic_energy_and_motion": "O 99%"}, {"frequency_cm-1": 446, "symmetry": "B1", "area_percent_of_strongest": 1, "kinetic_energy_and_motion": "O 96%"}, {"frequency_cm-1": 468, "symmetry": "A1", "area_percent_of_strongest": 3, "kinetic_energy_and_motion": "O 92%"}, {"frequency_cm-1": 506, "symmetry": "B2", "area_percent_of_strongest": "<1", "kinetic_energy_and_motion": "O 98%"}, {"frequency_cm-1": 537, "symmetry": "A2", "area_percent_of_strongest": 58, "kinetic_energy_and_motion": "O 98%; stretches Nb–O"}, {"frequency_cm-1": 540, "symmetry": "B2", "area_percent_of_strongest": 5, "kinetic_energy_and_motion": "O 98%; stretches Nb–O"}, {"frequency_cm-1": 540, "symmetry": "B1", "area_percent_of_strongest": 9, "kinetic_energy_and_motion": "O 92%; stretches Nb–O"}, {"frequency_cm-1": 542, "symmetry": "A1", "area_percent_of_strongest": 13, "kinetic_energy_and_motion": "O 91%; stretches Nb–O"}, {"frequency_cm-1": 559, "symmetry": "B1", "area_percent_of_strongest": 32, "kinetic_energy_and_motion": "O 97%; stretches Nb–O"}, {"frequency_cm-1": 576, "symmetry": "A1", "area_percent_of_strongest": 34, "kinetic_energy_and_motion": "O 97%; stretches Nb–O"}, {"frequency_cm-1": 772, "symmetry": "A2", "area_percent_of_strongest": "<1", "kinetic_energy_and_motion": "O 88%; stretches Nb–O"}, {"frequency_cm-1": 787, "symmetry": "B2", "area_percent_of_strongest": "<1", "kinetic_energy_and_motion": "O 90%; stretches Nb–O"}, {"frequency_cm-1": 868, "symmetry": "B1", "area_percent_of_strongest": "<1", "kinetic_energy_and_motion": "O 87%; stretches Nb–O"}, {"frequency_cm-1": 880, "symmetry": "A2", "area_percent_of_strongest": 2, "kinetic_energy_and_motion": "O 95%; stretches Nb–O"}, {"frequency_cm-1": 894, "symmetry": "B2", "area_percent_of_strongest": "<1", "kinetic_energy_and_motion": "O 93%; stretches Nb–O"}, {"frequency_cm-1": 945, "symmetry": "A1", "area_percent_of_strongest": 95, "kinetic_energy_and_motion": "O 85%, Nb 15%; stretches Nb–O"}], "optical_modes_by_where_symmetry_allows_them": {"Raman": "15A2", "Raman and infrared": "17A1 + 14B1 + 17B2"}, "mean_electronic_permittivity": 4.5}, "structure": {"cell": {"a": 11.539, "b": 5.417, "c": 5.495}, "sites": [["Cs", "2a", 0, 0.2426, 0], ["Bi", "2b", 0.5, 0.223, 0.0585], ["Nb", "4c", 0.2932, 0.2543, 0.4933], ["O", "2b", 0.5, 0.1773, 0.4547], ["O", "4c", 0.1409, 0.2752, 0.4968], ["O", "4c", 0.3169, 0.0547, 0.1737], ["O", "4c", 0.3409, 0.4664, 0.7626]], "relaxed_in": "r²SCAN", "starting_structure": "a calculated one from the Materials Project"}, "ground_state": {"method": "r²SCAN", "program": "dft", "energy_above_hull_meV_per_atom": 0, "magnetic_order": "none"}, "notes_on_the_results": {"notes": ["Its lines under 50 cm⁻¹ aren't counted among the strongest, in the shares or in the efficiencies. They lie close to the laser's own line, and their areas go nearly as the inverse square of an unsure frequency. As calculated, and in percent of the strongest line above 50 cm⁻¹, those areas are under 1 at 41 and 2 at 49 cm⁻¹.", "The line at 945 cm⁻¹ is 95% as strong as the strongest, so a small error could make them change places.", "A spectrum might not resolve the strongest and the line at 237.9 cm⁻¹. As one line, they would have an efficiency of 440 × 10⁻⁹ per cm and steradian, but only vibrations that symmetry makes equal count as one line here.", "In the vibration at 237 cm⁻¹, with the largest move of an atom taken as 0.1 Å, the first-order changes of length include −0.03 to +0.03 Å for Nb–O (1.76 to 2.08 Å long, and changing most at 1.96) and −0.09 to +0.09 Å for Cs–O (3.08 to 3.24 Å long, and changing most at 3.24).", "For the three strongest lines above 50 cm⁻¹, the sites with at least 15% of the kinetic energy are: O2 (63%) and Nb (24%) in the A2 line at 237 cm⁻¹; O2 (84%) and Nb (15%) in the A1 line at 945 cm⁻¹; O1 (74%) in the A1 line at 383 cm⁻¹. An element's sites are numbered in the structure's order.", "The remaining notes are on the crystal's structure and ground state.", "Without spin–orbit coupling, a wide gap in r²SCAN of an oxide of Bi is typically within about 10% of the measured edge of absorption."]}, "run_times": {"this_property": ["r²SCAN DFPT Γ-point phonons, permittivity and Born charges with their ground state (22 atoms, 36 k-points, further k-points of its own for the field's response): 1.7 min on 16 vCPUs (Intel Xeon).", "r²SCAN DFPT Raman tensors and χ⁽²⁾ with their ground state (22 atoms, 18 k-points, 32-point k-mesh for the density and further k-points of its own for the field's response): 97 s on 16 vCPUs (AMD EPYC).", "Together these used 53 vCPU-minutes."]}}